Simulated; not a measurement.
{"formula": "NaLi2AlH6", "space_group": "R3", "property": "electric field gradients and quadrupole couplings", "method": {"name": "r²SCAN", "program": "dft", "known_error": "In our tests on 74 crystals, 83 quadrupole couplings of various elements lay typically 10% from the measured ones, and within 25% four times in five, though small ones can be far off."}, "notes": ["The gradients are for atoms at rest. Vzz is the tensor's principal value of largest size. A coupling is the size of eQVzz/h, for the isotope's tabulated quadrupole moment Q (Stone, IAEA, INDC(NDS)-0833, 2021). A site's number counts its element's sites in the structure's order.", "Our tests had no ²H.", "The remaining notes are on the crystal's structure and ground state.", "The gap in r²SCAN is typically 20 to 30% too narrow, by our tests."], "structure": {"cell": {"a": 4.934, "c": 13.477}, "sites": [["Na", "3a", 0, 0, 0], ["Li", "3a", 0, 0, 0.2156], ["Li", "3a", 0, 0, 0.7271], ["Al", "3a", 0, 0, 0.5275], ["H", "9b", 0.0324, 0.3612, 0.1266], ["H", "9b", 0.0842, 0.71, 0.2768]], "relaxed_in": "r²SCAN", "starting_structure": "a calculated one from the Alexandria database"}, "values": {"sites": {"Na": {"Vzz_1e21_V_per_m2": 0.7, "asymmetry": 0.0, "isotope": "23Na", "quadrupole_coupling_size_MHz": 1.76, "highest_NQR_line_MHz": 0.882}, "Li1": {"Vzz_1e21_V_per_m2": 0.073, "asymmetry": 0.0, "isotope": "7Li", "quadrupole_coupling_size_MHz": 0.07, "highest_NQR_line_MHz": 0.035}, "Li2": {"Vzz_1e21_V_per_m2": -0.012, "asymmetry": 0.0, "isotope": "7Li", "quadrupole_coupling_size_MHz": 0.012, "highest_NQR_line_MHz": 0.006}, "Al": {"Vzz_1e21_V_per_m2": 0.009, "asymmetry": 0.0, "Vzz_axis": "along c", "isotope": "27Al", "quadrupole_coupling_size_MHz": 0.033, "highest_NQR_line_MHz": 0.01}, "H1": {"Vzz_1e21_V_per_m2": 0.63, "asymmetry": 0.32, "isotope": "2H", "quadrupole_coupling_size_MHz": 0.044, "highest_NQR_line_MHz": 0.036}, "H2": {"Vzz_1e21_V_per_m2": 0.49, "asymmetry": 0.58, "isotope": "2H", "quadrupole_coupling_size_MHz": 0.034, "highest_NQR_line_MHz": 0.031}}}, "ground_state": {"method": "r²SCAN", "program": "dft", "energy_above_hull_meV_per_atom": 21, "magnetic_order": "none"}, "notes_on_the_results": {"notes": ["By Löwdin's projections, Al's p orbital along the axis of Vzz holds 0.70 electrons, and the two across it 0.72 each on average. These counts move charge from anions to cations, so they compare only between sites with like neighbours, and to about 0.03 electron. In our tests an imbalance of under 0.2 electron followed the gradient poorly."]}, "run_times": {"this_property": ["r²SCAN single point with electric field gradients (10 atoms, 432 k-points): 11 s on 4 vCPUs (Intel Xeon).", "r²SCAN single point (10 atoms, 432 k-points): 13 s on 4 vCPUs (Intel Xeon).", "Together these used 96 vCPU-seconds."]}}